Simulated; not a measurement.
{"formula": "SrZr3N4", "space_group": "R-3m", "property": "relaxed structure and formation energy", "method": {"name": "r²SCAN", "program": "dft", "known_error": "On compounds other than oxides and halides in our tests, it missed measured formation enthalpies by 0.06 eV per atom and volumes by 1.6% on average. Its competing phases and elements may have used any of our builds. Put on one zero, their energies agreed within 0.13 meV per atom in nine of ten, but about one magnetic run in fifty ended in another state."}, "notes": ["A learned potential took the relaxation's first steps, and DFT finished it. No distortion of lower symmetry was looked for, except any that an order of spins or orbitals brings, so the crystal may be unstable against one.", "The hull is built from a list of measured and predicted phases of these elements, in the same method. Most of those were relaxed by a learned potential and then loosely by DFT, which in a few left the potential's cell as it was.", "In our tests the cohesive energies of 22 transition metals missed by 0.4 eV per atom on average, and a compound carries its elements' errors in proportion.", "The states at the Fermi level are averaged over about 0.1 eV.", "A label such as Zr1 counts that element's sites, in the structure's order.", "The formation energy is relative to fcc Sr (ferromagnetic in r²SCAN, unlike the real metal; the moments lower that metal by about 8 meV per Sr atom), ω-Zr (lower in r²SCAN than its usual form) and N₂ molecules."], "structure": {"cell": {"a": 3.297, "c": 33.689}, "sites": [["Sr", "3a", 0, 0, 0], ["Zr", "3b", 0, 0, 0.5], ["Zr", "6c", 0, 0, 0.2457], ["N", "6c", 0, 0, 0.1275], ["N", "6c", 0, 0, 0.3866]], "relaxed_in": "r²SCAN", "before_relaxation": {"source": "a calculated one, made by putting other elements into a structure from the Materials Project or the Crystallography Open Database and relaxing it with the learned potential PET-OMat", "space_group": "R-3m", "cell": {"a": 3.309, "c": 33.698}, "sites": [["Sr", "3a", 0, 0, 0], ["Zr", "3b", 0, 0, 0.5], ["Zr", "6c", 0, 0, 0.2454], ["N", "6c", 0, 0, 0.1275], ["N", "6c", 0, 0, 0.3866]]}}, "values": {"formation_energy_eV_per_atom": -1.757, "energy_above_hull_meV_per_atom": 8, "cohesive_energy_eV_per_atom": 6.51, "band_gap_eV": 0.0, "states_at_fermi_level_per_eV_per_atom": 0.21, "unenhanced_sommerfeld_coefficient_mJ_per_K2_per_mol_of_atoms": 0.5, "density_g_per_cm3": 6.55, "volume_Å3_per_atom": 13.22, "magnetic_order": "none", "dimensions_of_bonding": 3, "is_polar": false, "nearest_neighbours_Å": {"Zr–N": 2.23, "Sr–N": 2.62}, "neighbours": {"Sr": "6 N at 2.62 Å [SrN₆ octahedron, angles 78 to 102°]", "Zr1": "6 N at 2.32 Å and 12 Zr (6 at 3.27 and 6 at 3.30 Å) [ZrN₆ octahedron]", "Zr2": "6 N (3 at 2.23 and 3 at 2.33 Å) and 9 Zr (3 at 3.27 and 6 at 3.30 Å) [ZrN₆ octahedron, angles 87 to 96°]", "N1": "6 Zr (3 at 2.32 and 3 at 2.33 Å)", "N2": "3 Zr at 2.23 Å and 3 Sr at 2.62 Å"}, "shortest_distances_of_other_pairs_Å": {"Sr–Sr": 3.3, "Sr–Zr": 3.51}, "lowest_mixture_of_other_formulas": [{"formula": "SrZr2N3", "space_group": "P-3m1", "share_of_atoms": 0.75, "formation_energy_eV_per_atom": -1.702, "structure_is_from": "our own calculations"}, {"formula": "ZrN", "space_group": "P6_3/mmc", "share_of_atoms": 0.25, "formation_energy_eV_per_atom": -1.953, "structure_is_from": "our own calculations"}], "energy_above_that_mixture_meV_per_atom": 8}, "notes_on_the_results": {"notes": ["Through its 6 N, Sr shares edges with 6 Sr and 6 Zr, and corners with 6 Zr. Through its 6 N, Zr1 shares edges with 12 Zr, and corners with 6 Zr (Zr–N–Zr 180°). Through its 6 N, Zr2 shares edges with 3 Sr and 9 Zr, and corners with 3 Sr and 3 Zr (Zr–N–Zr 180°).", "The ZrN in the mixture lies 16 meV per atom below a measured form, which is in space group Fm-3m (COD 1538058).", "Another structure of this formula, one from Alexandria in space group P6_3/mmc, lies 1 meV per atom below the crystal, which counts as a tie, and has nearly the same volume.", "No lower state came from starting with parallel or opposed spins.", "Its electrons could fill whole bands, but these overlap the next by at least 1.52 eV."]}, "run_times": {"relaxation_and_ground_state": ["r²SCAN single point, 10 runs: from 5 s (8 atoms, 432 k-points, spin-polarised, light settings) to 40 s (16 atoms, 196 k-points, spin-polarised, light settings) on 4 vCPUs, summing to 2.1 min.", "r²SCAN relaxation (8 atoms, 432 k-points, 6 steps): 8 s on 16 vCPUs (Intel Xeon).", "r²SCAN relaxation (8 atoms, 1,024 k-points, 3 steps): 14 s on 4 vCPUs (Intel Xeon 6975P-C).", "r²SCAN single point with band energies (8 atoms, 432 k-points, bands at 208 k-points): 26 s on 4 vCPUs (Intel Xeon Platinum 8488C).", "Together these used 13 vCPU-minutes."]}}